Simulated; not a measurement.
{"material": "amorphous SiO₂/largely crystalline HfO₂ with an oxide layer of 50% Ta and 50% W, at 3.6×10¹⁴ cations/cm²", "family": "thinner and thicker dipole layers between amorphous silica and largely crystalline hafnia", "design": {"dopant": "W", "codopant": "Ta", "share": 50, "cations": 4}, "added_cations_1e14_per_cm2": {"Ta": 1.81, "W": 1.81}, "method": "Learned potentials made this structure. NEP89 quenched the two films, and PET-MAD relaxed them, and then, with every mass set to 25 u, melted the middle of the stack at 5000 K, held it at 3200 K for 4.5 ps, cooled it to 1400 K in 9 ps and then to 100 K, and relaxed it. r²SCAN at 500 eV (PAW, Γ point, dipole correction) then relaxed it for up to 12 steps, towards 0.12 eV/Å. Atoms tagged 0 stayed where the potentials put them, and those tagged 2 moved as one body. The undoped stacks' and crystalline oxides' values were calculated beforehand in the DFT code, with the same PAW files. A threshold shift is the vacuum step of a blank, which is the same stack with a layer of HfO₂, less this stack's. The blank's layer has as many cations as this one. What HSE06 adds to the blank is taken from a blank with eight. No cell was tested for whether bonds still join the silica to the hafnia.", "check_against_measurements": "At this dose the method failed its check. With La, Al and Y, mean shifts from the blank were 0.165 V off, where predicting no shift gives 0.166, though the three came out in the measured order. From the stack with no layer, which wasn't the check's zero, they were 0.05 V off. The measured values were interpolated or scaled from other doses, and the other elements and quantities are unchecked at this one. Measured with Ta alone, in other stacks: about +0.1 V from a cap of unknown dose (Sato et al., VLSI Symposium 2008). No measured shift was compared for W.", "limits": "There is no silicon channel, gate metal or fixed charge, and the layer was put at the interface by hand. The potentials have no explicit long-range electrostatics. PET-MAD's energies favour large dipoles more than r²SCAN's do, so it probably exaggerates differences between layers. The slab's free faces can set its gap. The melt's height is fixed by an assumed volume for each oxide, which the added thickness mostly repeats.", "note": "This is one small glass. Its step scatters from glass to glass by 0.6 to 1.2 V, depending on the layer, so only the mean of many is a prediction. A state's shares are as the DFT code divides it among the atoms, and another division would give other shares.", "zero_of_the_shifts": "The blank only adds HfO₂ to HfO₂, which should shift nothing, yet its vacuum step lies 0.21 ± 0.05 V from that of the stack with no layer, for an unknown cause. So the zero of these shifts is unsure by about that much, and those from the blank were mostly more negative than the measured ones. This layer's mean shift is negative from the blank and positive from the stack with no layer, so the calculation doesn't show which way it moves a threshold.", "threshold_shift_of_all_cells_V": {"mean": -0.165, "standard_error": 0.078, "cells": 126, "mean_from_the_stack_with_no_layer": 0.047}, "r2SCAN": {"vacuum_step_hafnia_less_silica_eV": -1.761, "slab_gap_eV": 3.085, "highest_filled_state_shares": {"O": 0.95, "Si": 0.03, "Hf": 0.01, "W": 0.01, "Ta": 0.0}, "lowest_empty_state_shares": {"O": 0.38, "Si": 0.01, "Hf": 0.04, "W": 0.47, "Ta": 0.1}, "threshold_shift_V": 0.839, "largest_force_left_eV_per_angstrom": 0.727, "dopants": {"Ta": {"effective_coordination_number": 4.89, "oxygen_bond_angstrom": 1.94, "share_of_its_oxygens_on_Si": 0.18, "share_of_its_oxygens_on_Hf": 0.82}, "W": {"effective_coordination_number": 4.13, "oxygen_bond_angstrom": 1.809, "share_of_its_oxygens_on_Si": 0.22, "share_of_its_oxygens_on_Hf": 0.67}}, "Si_O_Si_bridges": 40, "oxygens_on_one_Si": 16, "O_O_bonds": 0}, "structure_from_the_learned_potentials": {"cell_angstrom": [10.5, 10.5, 29.0], "elements": "O O Si Si Si O O O Si O O Si O O Si O Si O Si Si O O O O O Si O Si O O O O Si O Si Si O O Si O O O O Si O O O O O O Si O O Si O O O O O O Si O Si O Si Si O O O Si Si O O O O O O O Hf O O Hf O Hf O Hf Hf O Hf O Hf Hf O O Hf O O O Hf O O O O O O Hf O O Hf O O Hf O O Hf O Hf O Hf O Hf Hf Hf O Hf O Hf O O O Hf O O O O O O O O O Hf O O Hf O W O O O O O O Ta O W O O Ta O", "tags": "111000111001100110111010000111100000001000100111101011110011111010111000221111211121221112211211222122211221112111112111122122111212121122111112111111111111111", "positions_angstrom": [[6.34, 1.12, 10.84], [9.981, 0.511, 10.817], [0.375, 5.996, 11.131], [5.177, 0.056, 7.094], [10.236, 8.836, 7.48], [8.065, 0.122, 8.793], [10.063, 1.867, 15.51], [3.839, 1.326, 10.347], [6.426, 2.665, 11.407], [1.141, 4.42, 7.874], [4.697, 5.555, 5.913], [8.409, 1.011, 18.575], [7.934, 3.167, 11.476], [2.021, 5.082, 5.509], [1.091, 3.98, 6.307], [1.628, 6.106, 12.182], [2.563, 6.996, 13.128], [6.965, 6.523, 7.057], [9.084, 10.013, 9.917], [4.503, 4.181, 9.375], [0.979, 6.258, 9.63], [5.476, 10.496, 8.657], [7.952, 6.804, 9.486], [4.266, 1.364, 6.695], [8.49, 2.088, 7.064], [3.159, 6.142, 6.039], [2.283, 10.496, 5.723], [5.097, 0.33, 10.188], [10.29, 4.523, 11.27], [1.431, 2.288, 10.392], [5.415, 3.649, 10.568], [9.384, 10.019, 6.684], [2.674, 8.983, 6.237], [4.204, 9.258, 6.815], [2.622, 1.268, 6.707], [8.585, 3.684, 6.721], [8.774, 4.814, 7.901], [2.877, 6.382, 7.626], [2.686, 1.957, 9.447], [6.706, 0.15, 6.488], [2.934, 7.616, 5.355], [1.292, 8.655, 7.069], [2.016, 0.332, 11.954], [8.154, 0.487, 7.215], [1.854, 2.555, 6.129], [8.175, 9.056, 10.861], [3.292, 5.189, 9.778], [3.969, 2.209, 14.186], [5.778, 2.639, 12.863], [9.471, 7.399, 7.287], [2.855, 3.521, 16.526], [7.084, 4.106, 6.13], [6.808, 7.15, 12.066], [0.753, 1.268, 11.485], [3.513, 3.094, 8.653], [4.177, 6.698, 13.079], [10.009, 3.853, 5.874], [5.543, 4.683, 8.277], [2.432, 8.483, 12.526], [9.6, 6.977, 11.492], [8.095, 7.433, 11.01], [6.234, 5.39, 13.931], [3.245, 9.793, 12.146], [2.164, 1.002, 8.267], [5.813, 6.843, 13.395], [2.068, 5.464, 8.69], [0.153, 2.057, 12.742], [4.427, 9.578, 11.036], [3.669, 8.431, 16.32], [8.352, 6.4, 7.919], [6.032, 5.204, 6.803], [10.206, 9.215, 9.06], [9.409, 3.207, 22.0], [1.904, 10.067, 21.381], [8.43, 2.347, 17.655], [4.622, 1.256, 19.876], [2.117, 10.289, 15.145], [9.243, 10.25, 17.959], [3.346, 8.468, 21.83], [2.48, 5.052, 19.721], [7.881, 3.252, 14.235], [8.855, 8.165, 18.426], [9.988, 8.551, 23.645], [5.984, 3.614, 20.837], [1.934, 1.472, 23.306], [3.115, 1.431, 21.643], [5.21, 1.966, 18.065], [5.082, 5.599, 20.704], [5.626, 3.652, 14.499], [4.163, 3.249, 21.796], [8.721, 1.288, 21.796], [0.631, 10.49, 19.545], [7.87, 6.421, 18.654], [6.845, 4.624, 22.54], [5.993, 10.33, 20.69], [6.845, 0.703, 18.802], [9.8, 6.901, 21.759], [7.247, 7.614, 23.571], [5.971, 6.488, 22.62], [3.927, 4.254, 15.631], [9.914, 10.042, 21.505], [1.539, 3.423, 21.506], [2.015, 8.519, 23.46], [6.794, 1.822, 21.285], [4.165, 10.152, 13.515], [0.661, 6.794, 23.22], [1.758, 6.683, 21.521], [9.353, 1.314, 19.869], [6.063, 7.127, 19.577], [3.376, 2.984, 18.0], [1.927, 4.898, 23.529], [8.066, 1.967, 15.603], [8.708, 7.997, 13.951], [4.706, 0.511, 16.445], [8.347, 4.386, 18.338], [1.819, 7.011, 14.632], [8.754, 5.111, 21.761], [3.173, 8.086, 19.854], [1.409, 3.395, 19.214], [9.904, 7.582, 16.475], [1.713, 6.932, 19.384], [3.058, 5.044, 21.821], [0.546, 3.256, 23.201], [5.429, 6.433, 17.604], [8.417, 8.41, 22.166], [9.93, 1.291, 23.488], [1.678, 8.364, 16.167], [10.202, 4.423, 19.179], [0.602, 1.747, 18.041], [7.414, 10.204, 22.164], [0.184, 5.548, 15.864], [9.95, 5.082, 23.541], [5.538, 8.796, 18.506], [5.431, 8.259, 21.383], [7.432, 6.712, 21.195], [0.13, 8.296, 19.396], [3.976, 6.634, 22.881], [4.342, 10.392, 22.068], [1.626, 6.809, 17.412], [7.518, 8.467, 16.739], [9.442, 3.602, 12.762], [2.369, 1.998, 15.94], [1.885, 1.528, 20.015], [0.722, 10.141, 23.094], [6.11, 3.554, 18.765], [8.766, 8.918, 15.363], [10.446, 9.724, 15.46], [9.026, 4.859, 16.575], [1.416, 9.873, 17.698], [5.902, 7.807, 14.746], [1.439, 4.219, 16.886], [7.91, 0.034, 15.049], [0.816, 0.869, 16.389], [7.862, 4.187, 20.275], [3.727, 0.683, 14.962], [6.188, 2.578, 16.188], [7.696, 8.83, 19.947], [5.44, 8.005, 16.698], [10.327, 4.816, 14.16]]}, "structure_after_r2SCAN": {"cell_angstrom": [10.5, 10.5, 29.0], "elements": "O O Si Si Si O O O Si O O Si O O Si O Si O Si Si O O O O O Si O Si O O O O Si O Si Si O O Si O O O O Si O O O O O O Si O O Si O O O O O O Si O Si O Si Si O O O Si Si O O O O O O O Hf O O Hf O Hf O Hf Hf O Hf O Hf Hf O O Hf O O O Hf O O O O O O Hf O O Hf O O Hf O O Hf O Hf O Hf O Hf Hf Hf O Hf O Hf O O O Hf O O O O O O O O O Hf O O Hf O W O O O O O O Ta O W O O Ta O", "tags": "111000111001100110111010000111100000001000100111101011110011111010111000221111211121221112211211222122211221112111112111122122111212121122111112111111111111111", "positions_angstrom": [[6.232, 0.984, 11.012], [9.961, 0.427, 10.86], [0.431, 5.907, 11.1], [5.177, 0.056, 7.094], [10.236, 8.836, 7.48], [8.065, 0.122, 8.793], [10.557, 1.21, 15.393], [3.817, 1.273, 10.363], [6.351, 2.591, 11.391], [1.141, 4.42, 7.874], [4.697, 5.555, 5.913], [8.855, 0.238, 18.512], [7.896, 2.981, 11.452], [2.021, 5.082, 5.509], [1.091, 3.98, 6.307], [1.734, 5.822, 12.101], [2.751, 6.688, 12.997], [6.965, 6.523, 7.057], [9.063, 9.969, 9.916], [4.485, 4.137, 9.322], [1.002, 6.28, 9.618], [5.476, 10.496, 8.657], [8.004, 6.751, 9.505], [4.266, 1.364, 6.695], [8.49, 2.088, 7.064], [3.159, 6.142, 6.039], [2.283, 10.496, 5.723], [5.049, 0.254, 10.183], [10.263, 4.458, 11.143], [1.435, 2.166, 10.441], [5.458, 3.49, 10.385], [9.384, 10.019, 6.684], [2.674, 8.983, 6.237], [4.204, 9.258, 6.815], [2.622, 1.268, 6.707], [8.585, 3.684, 6.721], [8.774, 4.814, 7.901], [2.877, 6.382, 7.626], [2.68, 1.922, 9.461], [6.706, 0.15, 6.488], [2.934, 7.616, 5.355], [1.292, 8.655, 7.069], [2.006, 0.097, 11.97], [8.154, 0.487, 7.215], [1.854, 2.555, 6.129], [8.186, 8.975, 10.857], [3.294, 5.151, 9.768], [5.029, 1.412, 14.545], [5.578, 2.943, 12.759], [9.471, 7.399, 7.287], [3.24, 2.845, 16.403], [7.084, 4.106, 6.13], [6.957, 6.98, 12.135], [0.787, 1.104, 11.498], [3.475, 3.059, 8.638], [4.38, 6.461, 12.992], [10.009, 3.853, 5.874], [5.543, 4.683, 8.277], [2.504, 8.166, 12.384], [9.698, 6.922, 11.509], [8.179, 7.348, 11.032], [6.467, 5.254, 14.139], [3.233, 9.529, 12.033], [2.164, 1.002, 8.267], [5.974, 6.634, 13.462], [2.068, 5.464, 8.69], [0.203, 1.946, 12.73], [4.331, 9.429, 10.838], [3.865, 7.638, 16.639], [8.352, 6.4, 7.919], [6.032, 5.204, 6.803], [10.206, 9.215, 9.06], [9.822, 2.367, 21.935], [2.316, 9.228, 21.316], [8.919, 1.618, 17.697], [5.07, 0.558, 19.818], [2.627, 9.541, 15.262], [9.674, 9.457, 17.926], [3.759, 7.628, 21.765], [2.922, 4.215, 19.641], [8.051, 2.856, 14.132], [9.277, 7.368, 18.364], [10.401, 7.712, 23.58], [6.389, 2.757, 20.806], [2.347, 0.633, 23.241], [3.528, 0.592, 21.578], [5.684, 1.266, 17.976], [5.51, 4.786, 20.655], [6.035, 3.386, 14.576], [4.576, 2.41, 21.731], [9.134, 0.449, 21.73], [1.047, 9.661, 19.503], [8.293, 5.614, 18.553], [7.258, 3.784, 22.476], [6.388, 9.518, 20.572], [7.289, -0.025, 18.737], [10.213, 6.062, 21.694], [7.66, 6.775, 23.506], [6.384, 5.648, 22.554], [4.272, 3.705, 15.59], [10.327, 9.203, 21.44], [1.952, 2.584, 21.442], [2.428, 7.68, 23.395], [7.229, 0.995, 21.242], [4.318, 9.738, 13.313], [1.073, 5.954, 23.155], [2.17, 5.843, 21.456], [9.815, 0.497, 19.817], [6.449, 6.386, 19.537], [3.777, 2.227, 17.843], [2.339, 4.059, 23.464], [8.617, 1.764, 15.624], [8.797, 7.773, 13.999], [5.292, -0.499, 16.456], [8.75, 3.63, 18.365], [2.147, 6.592, 14.532], [9.167, 4.271, 21.696], [3.552, 7.21, 19.795], [1.826, 2.58, 19.17], [10.179, 6.882, 16.424], [2.088, 6.066, 19.315], [3.47, 4.204, 21.756], [0.959, 2.416, 23.136], [5.872, 5.982, 17.567], [8.829, 7.571, 22.101], [10.343, 0.451, 23.423], [1.921, 7.659, 16.192], [10.652, 3.754, 19.122], [1.057, 1.095, 17.914], [7.826, 9.365, 22.099], [0.417, 4.867, 15.856], [10.363, 4.242, 23.476], [5.846, 8.241, 18.725], [5.844, 7.419, 21.318], [7.849, 5.874, 21.115], [0.542, 7.489, 19.355], [4.389, 5.795, 22.816], [4.755, 9.552, 22.003], [1.824, 5.984, 17.342], [7.84, 7.917, 16.81], [9.473, 3.453, 12.604], [2.907, 1.3, 15.689], [2.299, 0.705, 19.941], [1.135, 9.301, 23.029], [6.499, 2.843, 18.767], [9.021, 8.548, 15.471], [10.822, 9.084, 15.47], [9.361, 3.805, 16.441], [1.791, 9.192, 17.68], [5.964, 7.662, 14.796], [1.776, 3.458, 16.648], [8.329, -0.29, 15.298], [1.286, 0.204, 16.28], [8.319, 3.274, 20.237], [4.283, -0.055, 14.995], [6.707, 2.1, 16.291], [8.094, 7.993, 19.873], [5.68, 7.641, 16.803], [10.418, 4.546, 14.089]]}, "run_times": ["melt and quench of 2 cells with the learned potential PET-MAD, 64 runs (159 atoms): 2,509 to 5,052 s each on 4 vCPUs (AMD EPYC, Intel Xeon).", "r²SCAN relaxation, 128 runs (159 atoms): 104 to 680 s each on 16 vCPUs (AMD EPYC, Intel Xeon).", "HSE06 single point, 4 runs (159 atoms): 399 to 726 s each on 16 vCPUs (AMD EPYC)."]}